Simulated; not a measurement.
{"subject": "A step of wet etching: the Si–O bond of SiF₃–OHf(OH)₃, attacked in water by HF with H₃O⁺, with 3 further water molecules", "context": "The cluster is a free molecule that stands for one site of a silicate of Hf, with no lattice to hold it. A metal starts with at most four neighbours here, fewer than it has in many solids, and so may react far more easily than its film. Its levels include its uptake of water, which is taken to be fast, so they aren't like for like with a nonmetal's. It can take up only the case's own few waters, which it shares with any second metal, so it may still have too few. The etchant is met in acidified HF. Clusters and etchants are crossed systematically, so this needn't be a workable etch, and one step's rate isn't a film's etch rate.", "cluster_smiles": "[OH][Hf]([OH])([OH])[O:2][Si:1](F)(F)F", "etchant_smiles": "[FH:3].[OH3+]", "numbered_atoms": "1 is the centre, 2 leaves it, and 3 or an atom like it attacks. Protons on N, O, S and halogens are free to move, so the names are of the starting forms.", "total_charge": 1, "method": {"search": "A learned potential (OrbMol-v2), with a correction for the solvent that we fitted to DFT, searched at random for the complexes, intermediates and saddles, with protons passing directly or by way of the other molecules. It kept only paths on which the named etchant breaks the named bond, though a water may bind the centre too, and which leave the cluster's other bonds whole. So an attack by another of the molecules, on another bond or on a capping group may be faster. It also left out structures with a further bridge to a metal, which can be much lower. Most of that search ran on a quicker network that we taught to copy the potential, which then refined the lowest. A second search tried more of the waters on each metal, and other ways of sharing them and their protons, at the minima and saddles of the likelier paths, and a third did so again at those that then seemed to decide the barrier. DFT converged those that seemed clearly lower, and ωB97M-V chose among them. B3LYP-D4 binds each of a metal's ligands about 10 kJ/mol more weakly than ωB97M-V. That, and its liking for H₃O⁺, were then allowed for in choosing those forms, the paths and the side wells. All structures are closed shells, so no path by way of radicals, or of the solid's own electrons and holes, was searched.", "structures_and_vibrations": "B3LYP-D4 in PySCF, in a C-PCM continuum of water with SMD's radii (but at least 2 Å for metals), then converged the lowest candidates, followed each saddle downhill to both its ends by relaxations in short steps, and gave the vibrations, by differences of its forces. Its basis is def2-SVP on H to F, and def2-TZVP on heavier atoms without the main groups' f functions, with diffuse functions on N, chalcogens and halogens. Every structure, vibration and energy here is from DFT or beyond. ", "energies": "Final energies are single points by PySCF, in the def2-TZVPD basis with density fitting, in SMD's continuum of water at 25 °C, with SMD18's radii for Br and I and at least 2 Å for each metal. Elements past Kr have def2's scalar-relativistic core potentials, and there is no other relativity, no spin–orbit coupling and no counterpoise correction. The second continuum is C-PCM, with 1.2 times the van der Waals radii (1.32 Å for H, and at least 2.4 Å for metals) and no surface tensions. The values in a vacuum are on the same structures. There most ions with two or more negative charges don't bind their last electrons, which only the basis holds in. CCSD(T) is a composite estimate of its basis limit in a vacuum, with ωB97M-V's solvation energy added: Hartree–Fock in quadruple zeta, MP2's correlation extrapolated from triple and quadruple zeta (both by PySCF), and Psi4's DLPNO-CCSD(T) less its local MP2 in triple zeta, with its normal cut-offs, but for a tight one on pairs and looser ones on triples. The bases are jun-cc-pV(n+d)Z for H, B to F and Al to Cl, cc-pwCVnZ for the d block, and aug-cc-pwCVnZ less its highest diffuse shell for the heavier p block, with core potentials from Cu on. The d block's outer cores and the heavier p block's d shells are correlated, and other cores are frozen. On 14 small reactions of ours, the local approximation was 0.014 eV (0.6% of their mean size) from canonical CCSD(T) on average, and at most 0.04 eV (3%), and bound every complex a little too weakly.", "charges_and_bond_orders": "Charges, Wiberg's bond orders (both in intrinsic atomic orbitals) and frontier levels are ωB97M-V's in SMD. Atoms are numbered by their lines in that point's own structure, and angles are in degrees.", "free_energies": "A free energy adds to each method's energy the zero-point and thermal terms of a rigid rotor and harmonic oscillator, with Grimme's free-rotor entropy for soft modes, at 1 mol/L. Each state is the lowest arrangement that was found for it, with no symmetry number or entropy of conformers, so values are for one bond. Changes of conformer and of hydrogen bonds, the moves of protons away from an intermediate's centre or within the reactants' and products' complexes, and a metal's uptake of water are all taken to be fast.", "barriers_and_rates": "The barrier is the largest rise in free energy along the path, from the separate reactants, their complex, or any intermediate that is reached before that rise's top. B3LYP-D4, with estimated thermal terms, judges which minima off the path are so reached. But where such a minimum seemed deep enough to raise the barrier, and its way in lay within about 30 kJ/mol of that top, ωB97M-V at 25 °C settles it for all methods. Every method's barrier is along the path that is lowest by ωB97M-V, which needn't be its own lowest. Rates are Eyring's, with no tunnelling or recrossing. The continuum is that of pure water at 25 °C at every temperature, which is a rough stand-in for a hot or concentrated bath, and its own entropy is counted in the energy. Bringing molecules together costs a gas's entropy here, so a barrier from the separate reactants probably grows too fast with temperature, by roughly 15 kJ/mol in 100 K, and these rates give no reliable activation energy."}, "known_errors": "These calculations missed their check against measurements, in every method. On 31 measured rates of molecules in water, ωB97M-V's barriers are 13 kJ/mol (17%) off on average, which is over a hundredfold in rate. It orders 49 of 53 clearly different pairs of molecules' rates rightly, but its differences are about as far off as the measured ones are large. Against 19 etch rates of Si, Ge and their compounds, each taken as one site's barrier, it's 27 kJ/mol (30%) off, and orders only 16 of 21 clear pairs rightly, so it doesn't predict selectivities. Its 22 activation energies are 30 kJ/mol (51%) too low on average. No molecule tested an oxidation, fluoride's attack on Si, or any bond of Si or Ge but Si–O, and nothing tested HfO₂, ZrO₂, a low-k film or any III–V compound but AlN. For Si–O bonds, ωB97M-V's barriers are 13 kJ/mol (19%) too high on average for four methylsiloxanes with H₃O⁺ and OH⁻, but 30 (30%) too low against six etch rates of silica. In our own tests, three new searches in place of the one, with an earlier and less thorough way of following them up, moved 102 barriers by 4 kJ/mol (6%) on average, 13 of them by over 10, and by at most 26. Converging and vibrating the structures again in a triple-zeta basis on every atom moved 21 smaller cases' barriers by 1.2 kJ/mol (1.4%) on average, and by at most 4. The forces leave out the grid's response. Adding it, on a finer grid, moved 34 structures' free energies by 0.3 kJ/mol on average (0.4% of a typical barrier), and by at most 3.", "separate_reactants": {"about": "The zero of every level is the cluster alone at 1 mol/L, and the etchant together with its waters at 1 mol/L, each in the continuum. That leaves out the coming together of HF and H₃O⁺ from a dilute bath, whose free energy is +21 kJ/mol by ωB97M-V at 1 mol/L, from three waters round each. Its metal has taken up no more water there, so the other levels include any that it then binds.", "cluster": {"centre": "Si6", "centre's_charge": 2.12, "centre's_neighbours": [{"atoms": "Si6–O5", "group": "O(Hf), which leaves", "length_ang": 1.564, "bond_order": 0.89, "charge": -0.98, "hydrogen_bonds_accepted": 0}, {"atoms": "Si6–F7", "group": "F", "length_ang": 1.594, "bond_order": 0.64, "charge": -0.58, "hydrogen_bonds_accepted": 0, "angle_from_the_leaving_atom": 113}, {"atoms": "Si6–F8", "group": "F", "length_ang": 1.594, "bond_order": 0.64, "charge": -0.58, "hydrogen_bonds_accepted": 0, "angle_from_the_leaving_atom": 113}, {"atoms": "Si6–F9", "group": "F", "length_ang": 1.594, "bond_order": 0.64, "charge": -0.58, "hydrogen_bonds_accepted": 0, "angle_from_the_leaving_atom": 113}], "highest_filled_eV": -11.536, "lowest_empty_eV": 0.482, "imaginary_modes_counted_as_real_per_cm": ["28i"]}, "etchant_with_its_waters": {"molecules": "HF + H₃O⁺ + 3 H₂O", "highest_filled_eV": -12.274, "imaginary_modes_counted_as_real_per_cm": ["30i"]}}, "mechanism": "associative: the centre takes a new group, and the bond breaks afterwards", "lowest_path_found": [{"point": "the reactants' complex", "molecules": "HfSiH₈O₆F₃⁺ + HF + 2 H₂O", "free_energy_at_25_C_kJ_per_mol": {"ωB97M-V": -84.1, "PBE0-D3(BJ)": -63.1, "r²SCAN-D4": -71.3, "LC-ωPBE-D3(BJ)": -77.6, "ωB97M-V in C-PCM": -105.7}, "energy_without_thermal_terms_by_ωB97M-V_kJ_per_mol": -155.9, "centre": "Si6", "centre's_charge": 2.11, "centre's_neighbours": [{"atoms": "Si6–O5", "group": "O(Hf), which leaves", "length_ang": 1.564, "bond_order": 0.89, "charge": -0.96, "hydrogen_bonds_accepted": 0}, {"atoms": "Si6–F7", "group": "F", "length_ang": 1.595, "bond_order": 0.64, "charge": -0.58, "hydrogen_bonds_accepted": 0, "angle_from_the_leaving_atom": 113}, {"atoms": "Si6–F8", "group": "F", "length_ang": 1.593, "bond_order": 0.64, "charge": -0.58, "hydrogen_bonds_accepted": 0, "angle_from_the_leaving_atom": 114}, {"atoms": "Si6–F9", "group": "F", "length_ang": 1.594, "bond_order": 0.64, "charge": -0.58, "hydrogen_bonds_accepted": 0, "angle_from_the_leaving_atom": 114}]}, {"point": "saddle 1", "what": "Between the two ends of its descents, Si6–F10 forms.", "unstable_mode_per_cm": "96i", "that_mode_mostly_changes": ["Si6–F10"], "free_energy_at_25_C_kJ_per_mol": {"ωB97M-V": -59.8, "PBE0-D3(BJ)": -34.2, "r²SCAN-D4": -48.7, "LC-ωPBE-D3(BJ)": -50.5, "ωB97M-V in C-PCM": -64.1}, "energy_without_thermal_terms_by_ωB97M-V_kJ_per_mol": -147.5, "centre": "Si6", "centre's_charge": 2.07, "centre's_neighbours": [{"atoms": "Si6–O5", "group": "O(Hf), which leaves", "length_ang": 1.584, "bond_order": 0.83, "charge": -0.94, "hydrogen_bonds_accepted": 0}, {"atoms": "Si6–F7", "group": "F", "length_ang": 1.597, "bond_order": 0.64, "charge": -0.58, "hydrogen_bonds_accepted": 0, "angle_from_the_leaving_atom": 118}, {"atoms": "Si6–F8", "group": "F", "length_ang": 1.598, "bond_order": 0.64, "charge": -0.58, "hydrogen_bonds_accepted": 0, "angle_from_the_leaving_atom": 118}, {"atoms": "Si6–F9", "group": "F", "length_ang": 1.623, "bond_order": 0.6, "charge": -0.6, "hydrogen_bonds_accepted": 0, "angle_from_the_leaving_atom": 105}, {"atoms": "Si6–F10", "group": "F", "length_ang": 2.406, "bond_order": 0.15, "charge": -0.65, "hydrogen_bonds_accepted": 2, "angle_from_the_leaving_atom": 83}]}, {"point": "intermediate 1", "what": "an adduct", "molecules": "HfSiH₉O₆F₄⁺ + 2 H₂O", "free_energy_at_25_C_kJ_per_mol": {"ωB97M-V": -96.4, "PBE0-D3(BJ)": -68.6, "r²SCAN-D4": -80.6, "LC-ωPBE-D3(BJ)": -86.8, "ωB97M-V in C-PCM": -102.2}, "energy_without_thermal_terms_by_ωB97M-V_kJ_per_mol": -180.1, "centre": "Si6", "centre's_charge": 2.04, "centre's_neighbours": [{"atoms": "Si6–O5", "group": "O(Hf), which leaves", "length_ang": 1.628, "bond_order": 0.74, "charge": -0.91, "hydrogen_bonds_accepted": 0}, {"atoms": "Si6–F7", "group": "F", "length_ang": 1.721, "bond_order": 0.49, "charge": -0.61, "hydrogen_bonds_accepted": 1, "angle_from_the_leaving_atom": 94}, {"atoms": "Si6–F8", "group": "F", "length_ang": 1.634, "bond_order": 0.6, "charge": -0.6, "hydrogen_bonds_accepted": 0, "angle_from_the_leaving_atom": 121}, {"atoms": "Si6–F9", "group": "F", "length_ang": 1.721, "bond_order": 0.49, "charge": -0.61, "hydrogen_bonds_accepted": 1, "angle_from_the_leaving_atom": 93}, {"atoms": "Si6–F10", "group": "F", "length_ang": 1.636, "bond_order": 0.59, "charge": -0.6, "hydrogen_bonds_accepted": 0, "angle_from_the_leaving_atom": 120}]}, {"point": "saddle 2", "what": "Between the two ends of its descents, H23 moves from O12 to O5 and H27 moves from O14 to O12.", "unstable_mode_per_cm": "547i", "that_mode_mostly_changes": ["O5–H23", "O12–H23"], "free_energy_at_25_C_kJ_per_mol": {"ωB97M-V": -59.3, "PBE0-D3(BJ)": -34.5, "r²SCAN-D4": -52.8, "LC-ωPBE-D3(BJ)": -52.2, "ωB97M-V in C-PCM": -66.5}, "energy_without_thermal_terms_by_ωB97M-V_kJ_per_mol": -138.7, "centre": "Si6", "centre's_charge": 2.04, "centre's_neighbours": [{"atoms": "Si6–O5", "group": "O(Hf), which leaves", "length_ang": 1.653, "bond_order": 0.7, "charge": -0.94, "hydrogen_bonds_accepted": 1}, {"atoms": "Si6–F7", "group": "F", "length_ang": 1.713, "bond_order": 0.49, "charge": -0.62, "hydrogen_bonds_accepted": 1, "angle_from_the_leaving_atom": 92}, {"atoms": "Si6–F8", "group": "F", "length_ang": 1.718, "bond_order": 0.49, "charge": -0.61, "hydrogen_bonds_accepted": 1, "angle_from_the_leaving_atom": 93}, {"atoms": "Si6–F9", "group": "F", "length_ang": 1.629, "bond_order": 0.61, "charge": -0.6, "hydrogen_bonds_accepted": 0, "angle_from_the_leaving_atom": 120}, {"atoms": "Si6–F10", "group": "F", "length_ang": 1.631, "bond_order": 0.6, "charge": -0.6, "hydrogen_bonds_accepted": 0, "angle_from_the_leaving_atom": 120}], "other_changing_bonds": [{"atoms": "O5–H23", "length_ang": 1.287, "bond_order": 0.34}, {"atoms": "O12–H23", "length_ang": 1.155, "bond_order": 0.47}, {"atoms": "O14–H27", "length_ang": 1.653, "bond_order": 0.13}]}, {"point": "intermediate 2", "what": "an adduct", "molecules": "HfSiH₉O₆F₄⁺ + 2 H₂O", "free_energy_at_25_C_kJ_per_mol": {"ωB97M-V": -72.4, "PBE0-D3(BJ)": -46.0, "r²SCAN-D4": -58.5, "LC-ωPBE-D3(BJ)": -63.3, "ωB97M-V in C-PCM": -76.0}, "energy_without_thermal_terms_by_ωB97M-V_kJ_per_mol": -158.9, "centre": "Si6", "centre's_charge": 2.07, "centre's_neighbours": [{"atoms": "Si6–O5", "group": "OH(Hf), which leaves", "length_ang": 1.701, "bond_order": 0.62, "charge": -0.83, "hydrogen_bonds_accepted": 0}, {"atoms": "Si6–F7", "group": "F", "length_ang": 1.622, "bond_order": 0.62, "charge": -0.59, "hydrogen_bonds_accepted": 0, "angle_from_the_leaving_atom": 121}, {"atoms": "Si6–F8", "group": "F", "length_ang": 1.674, "bond_order": 0.54, "charge": -0.63, "hydrogen_bonds_accepted": 0, "angle_from_the_leaving_atom": 90}, {"atoms": "Si6–F9", "group": "F", "length_ang": 1.693, "bond_order": 0.5, "charge": -0.6, "hydrogen_bonds_accepted": 1, "angle_from_the_leaving_atom": 89}, {"atoms": "Si6–F10", "group": "F", "length_ang": 1.633, "bond_order": 0.59, "charge": -0.58, "hydrogen_bonds_accepted": 1, "angle_from_the_leaving_atom": 120}]}, {"point": "saddle 3", "what": "Between the two ends of its descents, Si6–O12 forms.", "unstable_mode_per_cm": "83i", "that_mode_mostly_changes": ["Si6–O12"], "free_energy_at_25_C_kJ_per_mol": {"ωB97M-V": -62.7, "PBE0-D3(BJ)": -31.8, "r²SCAN-D4": -46.6, "LC-ωPBE-D3(BJ)": -51.7, "ωB97M-V in C-PCM": -68.3}, "energy_without_thermal_terms_by_ωB97M-V_kJ_per_mol": -148.0, "centre": "Si6", "centre's_charge": 2.05, "centre's_neighbours": [{"atoms": "Si6–O5", "group": "OH(Hf), which leaves", "length_ang": 1.725, "bond_order": 0.59, "charge": -0.83, "hydrogen_bonds_accepted": 0}, {"atoms": "Si6–F7", "group": "F", "length_ang": 1.637, "bond_order": 0.6, "charge": -0.6, "hydrogen_bonds_accepted": 0, "angle_from_the_leaving_atom": 146}, {"atoms": "Si6–F8", "group": "F", "length_ang": 1.624, "bond_order": 0.6, "charge": -0.6, "hydrogen_bonds_accepted": 0, "angle_from_the_leaving_atom": 108}, {"atoms": "Si6–F9", "group": "F", "length_ang": 1.688, "bond_order": 0.51, "charge": -0.6, "hydrogen_bonds_accepted": 1, "angle_from_the_leaving_atom": 88}, {"atoms": "Si6–F10", "group": "F", "length_ang": 1.672, "bond_order": 0.55, "charge": -0.63, "hydrogen_bonds_accepted": 0, "angle_from_the_leaving_atom": 88}, {"atoms": "Si6–O12", "group": "OH₂", "length_ang": 2.909, "bond_order": 0.06, "charge": -0.73, "hydrogen_bonds_accepted": 1, "angle_from_the_leaving_atom": 72}], "other_imaginary_modes_counted_as_real_per_cm": ["13i"]}, {"point": "intermediate 3", "what": "an adduct", "molecules": "HfSiH₁₁O₇F₄⁺ + H₂O", "free_energy_at_25_C_kJ_per_mol": {"ωB97M-V": -87.6, "PBE0-D3(BJ)": -53.9, "r²SCAN-D4": -71.4, "LC-ωPBE-D3(BJ)": -79.4, "ωB97M-V in C-PCM": -87.8}, "energy_without_thermal_terms_by_ωB97M-V_kJ_per_mol": -182.1, "centre": "Si6", "centre's_charge": 1.99, "centre's_neighbours": [{"atoms": "Si6–O5", "group": "OH(Hf), which leaves", "length_ang": 1.803, "bond_order": 0.48, "charge": -0.82, "hydrogen_bonds_accepted": 0}, {"atoms": "Si6–F7", "group": "F", "length_ang": 1.669, "bond_order": 0.55, "charge": -0.63, "hydrogen_bonds_accepted": 0, "angle_from_the_leaving_atom": 92}, {"atoms": "Si6–F8", "group": "F", "length_ang": 1.702, "bond_order": 0.5, "charge": -0.61, "hydrogen_bonds_accepted": 1, "angle_from_the_leaving_atom": 88}, {"atoms": "Si6–F9", "group": "F", "length_ang": 1.669, "bond_order": 0.54, "charge": -0.63, "hydrogen_bonds_accepted": 0, "angle_from_the_leaving_atom": 174}, {"atoms": "Si6–F10", "group": "F", "length_ang": 1.712, "bond_order": 0.48, "charge": -0.61, "hydrogen_bonds_accepted": 1, "angle_from_the_leaving_atom": 88}, {"atoms": "Si6–O13", "group": "OH₂", "length_ang": 1.884, "bond_order": 0.41, "charge": -0.7, "hydrogen_bonds_accepted": 0, "angle_from_the_leaving_atom": 87}]}, {"point": "saddle 4", "what": "Between the two ends of its descents, Si6–O5 breaks and H21 moves from O13 to O4.", "unstable_mode_per_cm": "56i", "that_mode_mostly_changes": ["O5–Si6"], "free_energy_at_25_C_kJ_per_mol": {"ωB97M-V": -59.3, "PBE0-D3(BJ)": -25.7, "r²SCAN-D4": -41.8, "LC-ωPBE-D3(BJ)": -46.7, "ωB97M-V in C-PCM": -63.5}, "energy_without_thermal_terms_by_ωB97M-V_kJ_per_mol": -148.4, "centre": "Si6", "centre's_charge": 2.03, "centre's_neighbours": [{"atoms": "Si6–O5", "group": "OH(Hf), which leaves", "length_ang": 2.695, "bond_order": 0.1, "charge": -0.8, "hydrogen_bonds_accepted": 0}, {"atoms": "Si6–F7", "group": "F", "length_ang": 1.634, "bond_order": 0.58, "charge": -0.61, "hydrogen_bonds_accepted": 0, "angle_from_the_leaving_atom": 177}, {"atoms": "Si6–F8", "group": "F", "length_ang": 1.674, "bond_order": 0.54, "charge": -0.63, "hydrogen_bonds_accepted": 0, "angle_from_the_leaving_atom": 82}, {"atoms": "Si6–F9", "group": "F", "length_ang": 1.695, "bond_order": 0.5, "charge": -0.6, "hydrogen_bonds_accepted": 1, "angle_from_the_leaving_atom": 84}, {"atoms": "Si6–F10", "group": "F", "length_ang": 1.655, "bond_order": 0.57, "charge": -0.61, "hydrogen_bonds_accepted": 0, "angle_from_the_leaving_atom": 77}, {"atoms": "Si6–O13", "group": "OH", "length_ang": 1.709, "bond_order": 0.63, "charge": -0.86, "hydrogen_bonds_accepted": 1, "angle_from_the_leaving_atom": 79}], "other_changing_bonds": [{"atoms": "O4–H21", "length_ang": 1.021, "bond_order": 0.65}, {"atoms": "O13–H21", "length_ang": 1.555, "bond_order": 0.17}]}, {"point": "the products' complex", "molecules": "HfH₁₀O₆²⁺ + SiHOF₄⁻ + H₂O", "free_energy_at_25_C_kJ_per_mol": {"ωB97M-V": -78.2, "PBE0-D3(BJ)": -50.1, "r²SCAN-D4": -62.1, "LC-ωPBE-D3(BJ)": -67.8, "ωB97M-V in C-PCM": -78.8}, "energy_without_thermal_terms_by_ωB97M-V_kJ_per_mol": -169.6, "centre": "Si6", "centre's_charge": 2.06, "centre's_neighbours": [{"atoms": "Si6–O5", "group": "OH(Hf), which leaves", "length_ang": 6.401, "bond_order": 0, "charge": -0.77, "hydrogen_bonds_accepted": 0}, {"atoms": "Si6–F7", "group": "F", "length_ang": 1.711, "bond_order": 0.48, "charge": -0.6, "hydrogen_bonds_accepted": 1}, {"atoms": "Si6–F8", "group": "F", "length_ang": 1.628, "bond_order": 0.61, "charge": -0.6, "hydrogen_bonds_accepted": 0}, {"atoms": "Si6–F9", "group": "F", "length_ang": 1.627, "bond_order": 0.61, "charge": -0.6, "hydrogen_bonds_accepted": 0}, {"atoms": "Si6–F10", "group": "F", "length_ang": 1.68, "bond_order": 0.54, "charge": -0.64, "hydrogen_bonds_accepted": 0}, {"atoms": "Si6–O13", "group": "OH", "length_ang": 1.678, "bond_order": 0.66, "charge": -0.86, "hydrogen_bonds_accepted": 2}]}], "barrier": {"at_25_C_kJ_per_mol": {"ωB97M-V": 37.1, "PBE0-D3(BJ)": 42.9, "r²SCAN-D4": 38.7, "LC-ωPBE-D3(BJ)": 40.0, "ωB97M-V in C-PCM": 42.3}, "range_over_the_methods_kJ_per_mol": 5.8, "that_range_as_percent_of_ωB97M-V's_barrier": 16, "by_ωB97M-V_it_runs": "from intermediate 1 to saddle 2", "its_parts_by_ωB97M-V_kJ_per_mol": {"energy_in_a_vacuum": -15.3, "the_continuum": 56.8, "zero_point_energy": -9.9, "thermal_enthalpy": -2.9, "minus_T_times_entropy": 8.4}, "the_same_rise_by_the_structures'_B3LYP-D4_kJ_per_mol": 39.3}, "rates": [{"celsius": 25, "barrier_by_ωB97M-V_kJ_per_mol": 37.1, "log10_of_the_rate_per_second_with_1_mol_per_L_of_etchant_with_its_parts_together": {"ωB97M-V": 6.3, "PBE0-D3(BJ)": 5.3, "r²SCAN-D4": 6.0, "LC-ωPBE-D3(BJ)": 5.8, "ωB97M-V in C-PCM": 5.4}}, {"celsius": 80, "barrier_by_ωB97M-V_kJ_per_mol": 38.6, "log10_of_the_rate_per_second_with_1_mol_per_L_of_etchant_with_its_parts_together": {"ωB97M-V": 7.2, "PBE0-D3(BJ)": 6.3, "r²SCAN-D4": 6.9, "LC-ωPBE-D3(BJ)": 6.7, "ωB97M-V in C-PCM": 6.4}}], "another_path": {"mechanism": "associative: the centre takes a new group, and the bond breaks afterwards", "points": ["the reactants' complex", "saddle 1", "intermediate 1", "saddle 2", "intermediate 2", "saddle 3", "intermediate 3", {"point": "saddle 5", "what": "Between the two ends of its descents, H21 moves from O13 to O4.", "unstable_mode_per_cm": "603i", "that_mode_mostly_changes": ["O13–H21", "O4–H21"], "free_energy_at_25_C_kJ_per_mol": {"ωB97M-V": -77.8, "PBE0-D3(BJ)": -46.0, "r²SCAN-D4": -64.0, "LC-ωPBE-D3(BJ)": -71.4, "ωB97M-V in C-PCM": -78.2}, "energy_without_thermal_terms_by_ωB97M-V_kJ_per_mol": -161.5, "centre": "Si6", "centre's_charge": 1.99, "centre's_neighbours": [{"atoms": "Si6–O5", "group": "OH(Hf), which leaves", "length_ang": 1.888, "bond_order": 0.41, "charge": -0.79, "hydrogen_bonds_accepted": 0}, {"atoms": "Si6–F7", "group": "F", "length_ang": 1.675, "bond_order": 0.54, "charge": -0.64, "hydrogen_bonds_accepted": 0, "angle_from_the_leaving_atom": 179}, {"atoms": "Si6–F8", "group": "F", "length_ang": 1.713, "bond_order": 0.47, "charge": -0.61, "hydrogen_bonds_accepted": 1, "angle_from_the_leaving_atom": 87}, {"atoms": "Si6–F9", "group": "F", "length_ang": 1.687, "bond_order": 0.52, "charge": -0.64, "hydrogen_bonds_accepted": 0, "angle_from_the_leaving_atom": 88}, {"atoms": "Si6–F10", "group": "F", "length_ang": 1.682, "bond_order": 0.53, "charge": -0.64, "hydrogen_bonds_accepted": 0, "angle_from_the_leaving_atom": 88}, {"atoms": "Si6–O13", "group": "OH", "length_ang": 1.806, "bond_order": 0.48, "charge": -0.79, "hydrogen_bonds_accepted": 1, "angle_from_the_leaving_atom": 88}], "other_changing_bonds": [{"atoms": "O4–H21", "length_ang": 1.192, "bond_order": 0.42}, {"atoms": "O13–H21", "length_ang": 1.219, "bond_order": 0.4}]}, {"point": "intermediate 4", "what": "an adduct", "molecules": "HfSiH₁₁O₇F₄⁺ + H₂O", "free_energy_at_25_C_kJ_per_mol": {"ωB97M-V": -81.5, "PBE0-D3(BJ)": -48.7, "r²SCAN-D4": -67.5, "LC-ωPBE-D3(BJ)": -74.6, "ωB97M-V in C-PCM": -76.5}, "energy_without_thermal_terms_by_ωB97M-V_kJ_per_mol": -171.6, "centre": "Si6", "centre's_charge": 1.97, "centre's_neighbours": [{"atoms": "Si6–O5", "group": "OH(Hf), which leaves", "length_ang": 1.893, "bond_order": 0.41, "charge": -0.78, "hydrogen_bonds_accepted": 0}, {"atoms": "Si6–F7", "group": "F", "length_ang": 1.716, "bond_order": 0.47, "charge": -0.6, "hydrogen_bonds_accepted": 1, "angle_from_the_leaving_atom": 88}, {"atoms": "Si6–F8", "group": "F", "length_ang": 1.676, "bond_order": 0.54, "charge": -0.64, "hydrogen_bonds_accepted": 0, "angle_from_the_leaving_atom": 177}, {"atoms": "Si6–F9", "group": "F", "length_ang": 1.687, "bond_order": 0.52, "charge": -0.64, "hydrogen_bonds_accepted": 0, "angle_from_the_leaving_atom": 88}, {"atoms": "Si6–F10", "group": "F", "length_ang": 1.716, "bond_order": 0.49, "charge": -0.61, "hydrogen_bonds_accepted": 1, "angle_from_the_leaving_atom": 86}, {"atoms": "Si6–O13", "group": "OH", "length_ang": 1.762, "bond_order": 0.54, "charge": -0.86, "hydrogen_bonds_accepted": 1, "angle_from_the_leaving_atom": 89}]}, {"point": "saddle 6", "what": "Between the two ends of its descents, Si6–O5 breaks.", "unstable_mode_per_cm": "58i", "that_mode_mostly_changes": ["O5–Si6"], "free_energy_at_25_C_kJ_per_mol": {"ωB97M-V": -58.4, "PBE0-D3(BJ)": -25.1, "r²SCAN-D4": -41.2, "LC-ωPBE-D3(BJ)": -45.9, "ωB97M-V in C-PCM": -63.0}, "energy_without_thermal_terms_by_ωB97M-V_kJ_per_mol": -149.0, "centre": "Si6", "centre's_charge": 2.03, "centre's_neighbours": [{"atoms": "Si6–O5", "group": "OH(Hf), which leaves", "length_ang": 2.71, "bond_order": 0.09, "charge": -0.8, "hydrogen_bonds_accepted": 0}, {"atoms": "Si6–F7", "group": "F", "length_ang": 1.633, "bond_order": 0.58, "charge": -0.61, "hydrogen_bonds_accepted": 0, "angle_from_the_leaving_atom": 177}, {"atoms": "Si6–F8", "group": "F", "length_ang": 1.695, "bond_order": 0.5, "charge": -0.6, "hydrogen_bonds_accepted": 1, "angle_from_the_leaving_atom": 83}, {"atoms": "Si6–F9", "group": "F", "length_ang": 1.674, "bond_order": 0.54, "charge": -0.63, "hydrogen_bonds_accepted": 0, "angle_from_the_leaving_atom": 82}, {"atoms": "Si6–F10", "group": "F", "length_ang": 1.655, "bond_order": 0.57, "charge": -0.61, "hydrogen_bonds_accepted": 0, "angle_from_the_leaving_atom": 76}, {"atoms": "Si6–O13", "group": "OH", "length_ang": 1.709, "bond_order": 0.63, "charge": -0.86, "hydrogen_bonds_accepted": 1, "angle_from_the_leaving_atom": 79}]}, "the products' complex"], "barrier_at_25_C_kJ_per_mol": {"ωB97M-V": 38.0, "PBE0-D3(BJ)": 43.5, "r²SCAN-D4": 39.4, "LC-ωPBE-D3(BJ)": 40.9, "ωB97M-V in C-PCM": 42.8}}, "net_reaction": {"about": "That bond's reaction with the neutral reagent, between separate molecules in the continuum with no explicit water, each at 1 mol/L but for water, which is pure. Against eight measured equilibria, ωB97M-V's net reactions are 28 kJ/mol (109%) too favourable for the four in which HF replaces a borate's OH, and 6 (47%) off on average for the rest. Against the NBS tables (Wagman et al., J. Phys. Chem. Ref. Data 11, Suppl. 2, 1982), ωB97M-V in SMD hydrates a lone HF 14 kJ/mol (43%) too weakly, and a water 4 kJ/mol (16%) too strongly, which by itself makes the side with HF too high.", "smiles": "F + [OH][Hf]([OH])([OH])[O][Si](F)(F)F >> F[Si](F)(F)F + [OH][Hf]([OH])([OH])[OH]", "free_energy_at_25_C_kJ_per_mol": {"ωB97M-V": 16.9, "PBE0-D3(BJ)": 17.5, "r²SCAN-D4": 11.5, "LC-ωPBE-D3(BJ)": 21.0, "CCSD(T)": 15.3, "ωB97M-V in C-PCM": 15.6}, "energy_without_thermal_terms_by_ωB97M-V_kJ_per_mol": 28.8}, "starts_in_the_search": 9947, "series": ["SiF₃ bound to a metal through O, in which what changes is the group that leaves", "SiF₃–OHf(OH)₃ with each etchant"], "structures_ang": {"the separate cluster": ["O 0.422 1.470 -1.947", "Hf 0.910 0.446 -0.334", "O 1.744 1.639 0.995", "O 2.151 -1.010 -0.812", "O -0.768 -0.358 0.479", "Si -2.120 -1.032 0.880", "F -2.247 -2.543 0.387", "F -3.399 -0.286 0.289", "F -2.351 -1.082 2.456", "H 0.527 2.418 -2.110", "H 2.620 1.568 1.400", "H 2.510 -1.230 -1.683"], "the reactants' complex": ["O 2.667 -0.811 -1.398", "Hf 0.985 -0.297 -0.593", "O 0.452 0.824 -2.445", "O -0.210 -1.880 -1.143", "O 1.183 -0.979 1.317", "Si 1.047 -1.118 2.869", "F 2.445 -1.378 3.591", "F 0.120 -2.332 3.323", "F 0.445 0.175 3.580", "F -1.887 -2.816 0.259", "O -1.657 2.370 -1.906", "O 1.978 1.649 0.055", "O -0.759 0.837 0.176", "O -2.290 -0.588 1.749", "H 3.519 -0.858 -1.844", "H -0.306 1.470 -2.420", "H -0.049 -2.403 -1.942", "H -1.145 -2.423 -0.378", "H -2.259 -1.454 1.282", "H -1.563 3.336 -1.877", "H -2.500 2.202 -2.357", "H 1.583 2.158 0.783", "H 2.940 1.667 0.190", "H -1.410 0.354 0.776", "H -1.255 1.434 -0.430", "H 1.156 1.203 -2.995", "H -3.227 -0.343 1.780"], "saddle 1": ["O -1.156 1.477 -1.958", "Hf -0.252 0.366 -0.663", "O 0.997 -0.649 -2.216", "O 1.498 1.707 -0.465", "O -0.930 1.045 1.098", "Si -1.151 1.236 2.655", "F -2.418 0.539 3.333", "F 0.129 1.245 3.611", "F -1.600 2.787 2.820", "F -0.521 -1.085 2.719", "O 3.079 1.029 -2.516", "O 0.791 -1.084 0.651", "O -1.698 -1.235 -0.833", "O -2.396 -2.261 1.391", "H -1.630 1.954 -2.646", "H 1.248 -1.577 -2.075", "H 1.934 1.779 0.400", "H 2.209 1.604 -1.156", "H -1.702 -1.863 1.993", "H 3.985 0.718 -2.355", "H 3.135 1.608 -3.294", "H 0.310 -1.173 1.563", "H 1.071 -1.962 0.351", "H -2.469 -1.118 -1.410", "H -2.008 -1.707 0.033", "H 1.823 -0.159 -2.477", "H -2.281 -3.222 1.448"], "intermediate 1": ["O -1.359 -0.267 1.794", "Hf -0.183 -1.091 0.187", "O 0.550 -1.719 -1.802", "O -2.006 -2.364 -0.201", "O 1.167 0.321 0.353", "Si 1.979 1.726 0.232", "F 2.282 1.528 -1.450", "F 3.596 1.772 0.467", "F 1.780 2.095 1.902", "F 1.185 3.112 -0.121", "O -0.590 1.772 3.129", "O 0.629 -2.589 1.096", "O -1.449 0.273 -1.129", "O 0.375 0.584 -3.079", "H -2.169 -0.665 2.149", "H 0.546 -0.996 -2.493", "H -2.215 -3.152 0.326", "H -2.843 -2.010 -0.544", "H 0.390 0.846 -4.011", "H 0.304 1.944 2.753", "H -0.445 1.579 4.069", "H 0.997 -3.387 1.485", "H -1.081 0.536 2.367", "H -0.957 0.580 -1.935", "H -1.821 1.061 -0.702", "H 0.221 -2.536 -2.213", "H 1.118 1.049 -2.630"], "saddle 2": ["O -2.048 2.536 0.203", "Hf -0.792 1.128 -0.239", "O -1.460 -0.077 1.435", "O 0.233 2.219 -1.903", "O 0.786 -0.357 -0.264", "Si 2.195 -0.808 0.473", "F 1.693 -2.444 0.556", "F 2.822 0.791 0.453", "F 3.476 -1.280 -0.415", "F 2.306 -0.789 2.100", "O 0.741 2.246 0.957", "O -0.261 -1.968 -1.751", "O -0.886 -2.602 1.494", "O -1.764 0.123 -1.690", "H -2.517 3.254 0.639", "H -2.299 0.105 1.888", "H 0.297 1.795 -2.776", "H -1.255 -1.073 1.502", "H 0.718 3.211 1.060", "H 1.678 1.958 0.847", "H 1.080 2.670 -1.742", "H -0.626 -2.732 -1.270", "H 0.310 -1.297 -1.004", "H -0.918 -3.004 2.376", "H 0.050 -2.672 1.209", "H -2.530 0.403 -2.210", "H -1.029 -1.338 -1.931"], "intermediate 2": ["O 1.986 -2.264 -1.184", "Hf 1.603 -0.752 -0.047", "O 0.367 -1.904 1.324", "O 3.276 -0.715 0.989", "O -0.473 -0.323 -1.035", "Si -1.433 0.782 -1.901", "F -1.561 0.708 -3.517", "F -2.753 -0.230 -1.716", "F -0.083 1.793 -2.057", "F -2.220 1.983 -1.124", "O 0.916 1.007 1.133", "O -1.614 1.634 1.630", "O -2.004 -1.088 1.880", "O 2.267 0.775 -1.512", "H 2.071 -3.014 -1.780", "H -0.588 -1.603 1.549", "H -1.973 -0.106 1.791", "H -1.010 -1.102 -0.802", "H 1.502 1.437 1.774", "H -0.024 1.285 1.336", "H 3.541 -0.103 1.691", "H -2.037 2.052 0.859", "H -1.808 2.209 2.388", "H 0.365 -2.872 1.252", "H -2.647 -1.385 1.217", "H 1.521 1.308 -1.875", "H 2.813 0.487 -2.263"], "saddle 3": ["O 1.586 -2.618 -0.155", "Hf 1.388 -0.837 0.684", "O -0.401 -1.319 1.839", "O 2.677 -1.031 2.100", "O -0.157 -0.376 -0.972", "Si -0.567 0.646 -2.299", "F -1.233 2.072 -2.750", "F -0.058 -0.077 -3.661", "F 0.882 1.466 -2.022", "F -2.088 -0.048 -2.292", "O 0.836 1.260 1.201", "O -1.433 1.940 0.158", "O -2.725 -0.259 1.221", "O 2.773 0.195 -0.708", "H 1.158 -2.960 -0.953", "H -0.522 -2.222 2.175", "H -3.333 -0.169 1.973", "H -0.883 -1.007 -0.827", "H 1.507 1.960 1.230", "H -0.017 1.649 0.824", "H 3.333 -1.052 2.803", "H -1.860 2.801 0.279", "H -2.035 1.269 0.554", "H -1.310 -0.945 1.613", "H -3.217 -0.759 0.549", "H 2.292 0.765 -1.353", "H 3.406 -0.346 -1.211"], "intermediate 3": ["O -1.231 1.514 2.129", "Hf -0.730 -0.503 1.219", "O -1.579 -1.384 2.701", "O 1.242 -0.304 2.212", "O 0.366 0.760 -0.231", "Si 1.841 0.774 -1.267", "F 2.143 2.379 -0.924", "F 0.848 1.183 -2.588", "F 3.177 0.608 -2.252", "F 2.737 0.244 0.092", "O -0.110 -2.034 0.070", "O -1.843 0.482 -2.540", "O 1.471 -1.034 -1.650", "O -2.415 -0.127 -0.096", "H -1.245 1.608 3.096", "H -1.956 -1.761 3.503", "H 1.552 -1.027 2.784", "H -1.986 -0.262 -3.146", "H 2.258 -1.578 -1.814", "H -0.073 -2.973 0.299", "H 1.965 -0.097 1.568", "H -0.181 1.530 -0.456", "H -0.889 0.697 -2.614", "H -0.837 2.329 1.773", "H 0.862 -1.541 -0.998", "H -2.215 0.113 -1.071", "H -3.172 0.404 0.201"], "saddle 4": ["O 1.483 1.335 2.356", "Hf 0.752 0.225 0.962", "O 2.581 -1.126 1.059", "O 1.782 1.016 -0.790", "O -0.809 1.277 0.319", "Si -1.571 1.577 -2.249", "F -2.112 1.742 -3.781", "F -2.042 3.080 -1.680", "F -0.967 0.004 -2.425", "F -2.908 0.918 -1.528", "O 0.128 -1.421 -0.447", "O -1.375 -3.090 1.121", "O 0.050 2.109 -2.338", "O -0.206 -1.103 2.426", "H 1.880 1.769 3.118", "H 3.418 -0.797 1.427", "H 2.479 0.520 -1.248", "H -1.111 2.120 0.686", "H -0.450 -2.132 -0.079", "H -0.321 -1.049 -1.241", "H 1.161 1.439 -1.481", "H -2.341 -3.106 1.027", "H -1.115 -4.005 1.313", "H 2.809 -1.716 0.321", "H 0.141 3.065 -2.203", "H -0.596 -0.762 3.247", "H -0.739 -1.886 2.109"], "the products' complex": ["O -0.271 0.870 3.325", "Hf -0.681 0.823 1.396", "O 1.179 -0.447 1.223", "O 0.516 2.621 0.970", "O -2.422 1.663 1.417", "Si 0.599 -3.111 -1.592", "F -0.456 -2.985 -0.251", "F 1.236 -4.451 -0.924", "F -0.691 -3.302 -2.566", "F 1.645 -3.240 -2.900", "O -0.529 0.607 -0.851", "O 0.422 3.038 -1.651", "O 1.162 -1.573 -1.224", "O -1.627 -1.162 1.229", "H 0.516 0.587 3.811", "H 1.449 -1.007 1.968", "H 0.470 3.383 1.571", "H -3.342 1.941 1.381", "H 0.007 -0.156 -1.169", "H -0.221 1.406 -1.345", "H 0.546 2.958 0.031", "H 1.252 3.124 -2.148", "H -0.177 3.706 -2.023", "H 1.305 -0.968 0.388", "H 1.889 -1.267 -1.790", "H -2.582 -1.200 1.055", "H -1.195 -1.859 0.672"], "saddle 5": ["O 0.426 1.075 2.607", "Hf 0.193 -0.103 1.110", "O 2.123 -1.153 1.185", "O 1.020 0.955 -0.489", "O -1.604 0.668 0.309", "Si -2.390 1.071 -1.359", "F -3.072 1.410 -2.852", "F -1.878 -0.477 -1.883", "F -2.768 2.597 -0.748", "F -3.824 0.425 -0.763", "O -0.294 -1.802 -0.296", "O 3.317 -0.571 -1.089", "O -0.781 1.681 -1.908", "O -0.696 -1.594 2.479", "H 0.489 1.573 3.428", "H 2.676 -1.086 1.981", "H 1.810 0.591 -0.944", "H -2.195 0.996 1.007", "H 0.430 -2.305 -0.704", "H -0.888 -1.484 -1.021", "H 0.186 1.344 -1.247", "H 3.328 -1.259 -1.774", "H 4.211 -0.191 -1.089", "H 2.711 -1.029 0.380", "H -0.759 2.647 -1.996", "H -0.997 -2.485 2.235", "H -0.771 -1.496 3.443"], "intermediate 4": ["O 1.694 1.266 2.159", "Hf 1.159 0.092 0.746", "O 3.108 -0.917 0.774", "O 1.704 1.188 -1.026", "O -0.713 0.854 0.153", "Si -1.764 1.068 -1.407", "F -1.110 -0.411 -1.981", "F -2.753 1.210 -2.753", "F -2.342 2.505 -0.736", "F -2.966 0.177 -0.569", "O 0.791 -1.606 -0.686", "O -2.287 -1.816 1.186", "O -0.399 1.885 -2.167", "O 0.064 -1.249 2.049", "H 2.015 1.737 2.935", "H 3.406 -1.601 0.151", "H 2.401 0.876 -1.626", "H -1.225 1.187 0.909", "H 0.042 -1.355 -1.287", "H 0.604 -2.496 -0.344", "H 0.877 1.530 -1.590", "H -2.312 -2.654 0.698", "H -2.536 -1.125 0.531", "H 3.874 -0.613 1.289", "H -0.483 2.849 -2.140", "H -0.876 -1.518 1.734", "H 0.026 -1.061 3.001"], "saddle 6": ["O 1.592 1.527 2.148", "Hf 0.772 0.333 0.878", "O 2.653 -0.945 0.886", "O 1.621 1.063 -0.995", "O -0.875 1.304 0.329", "Si -1.883 1.440 -2.183", "F -2.571 1.486 -3.664", "F -1.276 -0.138 -2.304", "F -2.321 2.977 -1.684", "F -3.131 0.826 -1.285", "O 0.088 -1.400 -0.384", "O -1.032 -3.135 1.389", "O -0.285 1.978 -2.457", "O -0.068 -0.915 2.482", "H 2.052 1.998 2.850", "H 3.511 -0.577 1.154", "H 2.308 0.576 -1.477", "H -1.167 2.157 0.680", "H -0.466 -1.096 -1.139", "H -0.386 -2.138 0.072", "H 0.926 1.409 -1.657", "H -0.614 -3.994 1.566", "H -1.989 -3.298 1.415", "H 2.828 -1.598 0.188", "H -0.201 2.942 -2.411", "H -0.460 -1.806 2.256", "H 0.373 -0.977 3.344"]}, "run_times": ["search by a learned potential (OrbMol-v2) plus a model of solvation (27 atoms): 600 s on 32 vCPUs (AMD EPYC).", "convergence of saddles, with the descents to their ends, by B3LYP-D4 in C-PCM water, in PySCF, 10 runs (27 atoms): 458 to 1,894 s each on 16 vCPUs (AMD EPYC, Intel Xeon).", "relaxation of the lowest candidates by B3LYP-D4 in C-PCM water, in PySCF, 6 runs (27 atoms): 594 to 1,040 s each on 16 vCPUs (AMD EPYC, Intel Xeon).", "search by a learned potential (OrbMol-v2) plus a model of solvation, 5 runs (12 to 27 atoms): 128 to 2,340 s each on 16 vCPUs (AMD EPYC, Intel Xeon).", "vibrations by B3LYP-D4 in C-PCM water, in PySCF, 13 runs (27 atoms): 671 to 1,320 s each on 32 vCPUs (AMD EPYC, Intel Xeon).", "def2-TZVPD single points in PySCF, in four functionals in SMD water, and in ωB97M-V also in C-PCM and a vacuum, 16 runs (27 atoms): 650 to 1,362 s each on 8 vCPUs (AMD EPYC, Intel Xeon).", "relaxation of the lowest candidates by B3LYP-D4 in C-PCM water, in PySCF (12 atoms): 427 s on 8 vCPUs (AMD EPYC).", "vibrations by B3LYP-D4 in C-PCM water, in PySCF (12 atoms): 184 s on 16 vCPUs (AMD EPYC).", "relaxation of the lowest candidates by B3LYP-D4 in C-PCM water, in PySCF, 8 runs (2 to 15 atoms): 12 to 189 s each on 4 vCPUs (AMD EPYC, Intel Xeon).", "vibrations by B3LYP-D4 in C-PCM water, in PySCF, 4 runs (2 to 15 atoms): 7 to 311 s each on 4 vCPUs (AMD EPYC).", "search by a learned potential (OrbMol-v2) plus a model of solvation, 3 runs (2 to 9 atoms): 11 to 290 s each on 4 vCPUs (AMD EPYC, Intel Xeon).", "def2-TZVPD single points in PySCF, in four functionals in SMD water, and in ωB97M-V also in C-PCM and a vacuum, 5 runs (2 to 15 atoms): 11 to 290 s each on 4 vCPUs (AMD EPYC, Intel Xeon)."]}